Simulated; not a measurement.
{"formula": "Mg2Pd3Sn3", "space_group": "P6_3/mcm", "property": "relaxed structure and formation energy", "method": {"name": "r²SCAN", "program": "dft", "known_error": "On alloys and other crystals with few anions or none in our tests, it missed measured formation enthalpies by 0.05 eV per atom and volumes by 1.5% on average. Its competing phases and elements may have used any of our builds. Put on one zero, their energies agreed within 0.13 meV per atom in nine of ten, but about one magnetic run in fifty ended in another state."}, "notes": ["A learned potential took the relaxation's first steps, and DFT finished it. No distortion of lower symmetry was looked for, except any that an order of spins or orbitals brings, so the crystal may be unstable against one.", "The values with spin–orbit coupling rest on a further run, with no atom moved. All the others leave it out.", "The hull is built from a list of measured and predicted phases of these elements, in the same method. Most of those were relaxed by a learned potential and then loosely by DFT, which in a few left the potential's cell as it was.", "In our tests the cohesive energies of 22 transition metals missed by 0.4 eV per atom on average, and a compound carries its elements' errors in proportion.", "The states at the Fermi level are averaged over about 0.1 eV.", "The formation energy is relative to hcp Mg, fcc Pd (ferromagnetic in r²SCAN, unlike the real metal; the moments lower that metal by about 10 meV per Pd atom) and grey Sn.", "Our list of phases has no other structure of this formula, so none was compared.", "r²SCAN puts grey tin, the reference for Sn, about 0.1 eV per atom too far below white tin, the metal (against the real difference in Mehl et al., arXiv:2010.07168). So a metal's formation energy can be about 0.1 eV too high for each Sn atom, as our fit to measured intermetallics also finds, with a wide scatter. That changes its energy above the hull only where elemental Sn is a competing phase."], "structure": {"cell": {"a": 7.927, "c": 5.771}, "sites": [["Mg", "4d", "1/3", "2/3", 0], ["Pd", "6g", 0.3778, 0, 0.25], ["Sn", "6g", 0.7181, 0, 0.25]], "relaxed_in": "r²SCAN", "before_relaxation": {"source": "a calculated one from the Alexandria database", "space_group": "P6_3/mcm", "cell": {"a": 8.035, "c": 5.718}, "sites": [["Mg", "4d", "1/3", "2/3", 0], ["Pd", "6g", 0.3835, 0, 0.25], ["Sn", "6g", 0.7238, 0, 0.25]]}}, "values": {"formation_energy_eV_per_atom": -0.457, "energy_above_hull_meV_per_atom": 103, "cohesive_energy_eV_per_atom": 3.65, "band_gap_eV": 0.0, "states_at_fermi_level_per_eV_per_atom": 0.36, "unenhanced_sommerfeld_coefficient_mJ_per_K2_per_mol_of_atoms": 0.84, "density_g_per_cm3": 7.66, "volume_Å3_per_atom": 19.63, "magnetic_order": "none", "formation_energy_with_spin_orbit_eV_per_atom": -0.451, "band_gap_with_spin_orbit_eV": 0.0, "states_at_fermi_level_with_spin_orbit_per_eV_per_atom": 0.36, "dimensions_of_bonding": 3, "is_polar": false, "nearest_neighbours_Å": {"Pd–Sn": 2.7, "Mg–Pd": 2.87}, "neighbours": {"Mg": "6 Pd at 2.87 Å, 2 Mg at 2.89 Å and 6 Sn at 3.21 Å", "Pd": "5 Sn (3 at 2.70 and 2 at 2.98 Å) and 4 Mg at 2.87 Å", "Sn": "5 Pd (3 at 2.70 and 2 at 2.98 Å) and 4 Mg at 3.21 Å"}, "shortest_distances_of_other_pairs_Å": {"Pd–Pd": 3.48, "Sn–Sn": 3.65}, "lowest_mixture_of_other_formulas": [{"formula": "Mg2Pd3Sn2", "space_group": "R3m", "share_of_atoms": 0.875, "formation_energy_eV_per_atom": -0.64, "structure_is_from": "OQMD"}, {"formula": "Sn", "share_of_atoms": 0.125}], "energy_above_that_mixture_meV_per_atom": 103}, "notes_on_the_results": {"notes": ["No lower state came from starting with parallel spins."]}, "run_times": {"relaxation_and_ground_state": ["The learned potential PET-MAD, first guess at the structure, which DFT may not use (16 atoms): 12 s on 4 vCPUs (AMD EPYC).", "r²SCAN single point, 4 runs (16 atoms): from 13 s (150 k-points, light settings) to 24 s (150 k-points, spin-polarised, light settings) on 4 vCPUs, summing to 77 s.", "r²SCAN single point (16 atoms, 441 k-points): 15 s on 16 vCPUs (Intel Xeon).", "r²SCAN relaxation, 2 runs (16 atoms): 11 s (175 k-points, 5 steps) and 23 s (441 k-points, 4 steps) on 16 vCPUs (Intel Xeon).", "r²SCAN single point with band energies (16 atoms, 175 k-points, bands at 96 k-points): 22 s on 16 vCPUs (Intel Xeon).", "r²SCAN single point with density of states (16 atoms, 80 k-points, 640-point k-mesh for the density of states): 9 s on 16 vCPUs (Intel Xeon).", "r²SCAN+SOC single point with density of states (16 atoms, 80 k-points, 640-point k-mesh for the density of states): 50 s on 16 vCPUs (Intel Xeon).", "Together these used 41 vCPU-minutes."]}}